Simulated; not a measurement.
{"formula": "Pt2RhS6", "space_group": "C2/m", "property": "orbital make-up of the electronic states", "method": {"name": "r²SCAN+rVV10, with Löwdin's projections of the states", "program": "our DFT code", "known_error": "In our tests on 61 crystals, our DFT code and VASP agreed within 0.05 eV on a centre and 1 point on a share nine times in ten, but another choice of orbitals often changes a share by 10 to 60% of itself, and typically moves a centre by 0.1 eV, or by 0.3 for an early metal's d and 0.7 for a metal's p."}, "notes": ["Our DFT code projects the states on free atoms' orbitals, made orthogonal by Löwdin's method, and our own script averages over energy, so counts and shares are approximate.", "A shell's centre is the mean energy of the middle 80% of its filled states, over all its element's atoms, and its marks are the means around their 10% and 90% points. Its count includes its share of the bonds, so a formally empty shell has one too.", "Energies are from the Fermi level, and states are counted down to −12 eV, or −17 for S 3p. A shell may have gaps between its marks, so its centre is a mean and needn't be a level. Weight in a distant band can pull a mark far out, and the centre too.", "Densities of states are of both spins, and are converged to about 5%, except beside narrow peaks and in dips. Those at the Fermi level are averaged over about 0.1 eV, so beside a steep edge they take in its tail.", "The rest of the states lies in shells that aren't named, such as most elements' outer s, or in no orbital, as between the atoms. Most metals' empty p shells aren't projected on, so their neighbours' counts and shares take in part of that weight.", "These states are calculated without spin–orbit coupling, which would split Pt 5d."], "structure": {"cell": {"a": 10.777, "b": 3.515, "c": 9.714, "beta": 112.18}, "sites": [["Pt", "4i", 0.3333, 0, 0.6675], ["Rh", "2a", 0, 0, 0], ["S", "4i", 0.0068, 0, 0.2458], ["S", "4i", 0.3268, 0, 0.4179], ["S", "4i", 0.3422, 0, 0.9155]], "relaxed_in": "r²SCAN+rVV10", "starting_structure": "a calculated one from the Alexandria database"}, "values": {"filled_shells": {"Pt 5d": {"electrons_per_atom": 8.2, "centre_eV": -4.1, "lower_mark_eV": -6.2, "upper_mark_eV": -1.6}, "Rh 4d": {"electrons_per_atom": 7.7, "centre_eV": -2.54, "lower_mark_eV": -5.3, "upper_mark_eV": -0.5}, "S 3p": {"electrons_per_atom": 4.3, "centre_eV": -3.34, "lower_mark_eV": -6.2, "upper_mark_eV": -0.7}}, "states_at_the_fermi_level_per_eV_per_atom": 0.36, "mean_states_per_eV_per_atom_in_ranges_from_the_fermi_level": {"−1.5 to 0 eV": 0.85, "−0.3 to 0 eV": 0.38, "0 to 0.3 eV": 0.36, "0 to 1.5 eV": 0.12}, "shares_at_the_fermi_level_percent": {"S 3p": 69, "Rh 4d": 18, "Pt 5d": 10, "the rest": 3}, "states_at_the_fermi_level_per_eV_per_atom_of_its_element": {"Pt 5d": 0.15, "Rh 4d": 0.58, "S 3p": 0.37}}, "ground_state": {"method": "r²SCAN+rVV10", "program": "our DFT code", "energy_above_hull_meV_per_atom": 82, "magnetic_order": "none"}, "notes_on_the_results": {"notes": ["Within 1.5 eV of the Fermi level the density of states, per eV and atom and averaged over about 0.1 eV, is highest (1.11) at −0.55 eV. It stays above half of that from −2.88 to −0.33 eV, which reaches beyond those 1.5 eV. Unaveraged, it is under 0.002, as in a gap or a very light band, from about +0.33 to +1.13 eV."]}, "run_times": {"this_property": ["Our DFT code, r²SCAN+rVV10 single point with density of states (9 atoms, 11×11×11 k-mesh, 20×20×20 k-mesh for the density of states): 56 s on 16 vCPUs (AMD EPYC)."]}}